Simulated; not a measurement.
{"formula": "Ti2FeCoIr2Ga2", "space_group": "P-4m2", "property": "electric field gradients and quadrupole couplings", "method": {"name": "r²SCAN", "program": "dft", "known_error": "In our tests on 74 crystals, none a known magnet or with a U, 83 quadrupole couplings lay typically 10% from the measured ones, but small ones can be far off, and in four salts with nearly degenerate d orbitals Fe's Mössbauer splittings were mostly 1.6 to 3 times too large."}, "notes": ["Spin–orbit coupling is left out, which can move the gradients at and beside Ir. In our tests it moved some heavy elements' by next to nothing, and Bi's in Bi₂Se₃ by over half.", "The gradients are those of the magnetic state, whose order, uneven filling of the orbitals or slight distortion can give a site a gradient or an asymmetry that the structure's symmetry forbids. An NQR line leaves out the hyperfine field of that order, which would split it.", "The remaining notes are on the crystal's structure and ground state.", "r²SCAN puts the magnetic metals Cr, Fe and Co too low in energy beside many of their compounds, so one that has been made can seem unstable, most of all where that element is among its competing phases.", "r²SCAN can give a metal moments that are too large, or that the real one lacks, and can choose the wrong order."], "caution": "Some of these results are doubtful; see the notes after them.", "structure": {"cell": {"a": 4.227, "c": 5.985}, "sites": [["Ti", "2g", 0, 0.5, 0.2488], ["Fe", "1a", 0, 0, 0], ["Co", "1c", 0.5, 0.5, 0.5], ["Ir", "1b", 0.5, 0.5, 0], ["Ir", "1d", 0, 0, 0.5], ["Ga", "2g", 0, 0.5, 0.7488]], "relaxed_in": "r²SCAN", "starting_structure": "a calculated one from the Open Quantum Materials Database"}, "values": {"sites": null}, "ground_state": {"method": "r²SCAN", "program": "dft", "energy_above_hull_meV_per_atom": 41, "magnetic_order": "antiferromagnetic"}, "notes_on_the_results": {"notes": ["The gradients are for atoms at rest. Vzz is the tensor's principal value of largest size, in 10²¹ V/m², and η its asymmetry. C_Q is the size of eQVzz/h, for ¹⁹¹Ir, which has spin 3/2 and Q = +816 mb (Stone, IAEA, INDC(NDS)-0833, 2021). A site's number counts its element's sites in the structure's order. None is given as a value, since a gradient at Ir didn't settle.", "The gradient at Ir1 didn't settle, since its Vzz of about −1.44 changes by 0.43 on a coarser mesh of k-points.", "At Ir2, Vzz = +1.63 along c and η = 0, so ¹⁹¹Ir has C_Q = 32.1 MHz and its NQR line at 16.1 MHz.", "By Löwdin's projections, Ir2's d orbitals hold 8.06 electrons, and dxy + dx²−y² − (dxz + dyz)/2 − dz² is +0.05, with z along the axis of Vzz. These counts move charge from anions to cations, so they compare only between sites with like neighbours, and to about 0.03 electron. A positive imbalance makes Vzz more positive, but uneven p orbitals, which aren't counted, often outweigh it.", "Vzz at other sites: Ti −0.32 (with η = 0.95, so of unsure sign), Fe −0.29, Co +0.35, Ga +0.49 (with η = 0.97, so of unsure sign). Vzz at Co is unsure, since it changes much with the k-points.", "At another element's site that isn't called unsure, a coarser mesh of k-points may change the gradient by up to a quarter, or by 0.04 × 10²¹ V/m² where it is small."]}, "run_times": {"this_property": ["r²SCAN single point with electric field gradients, 2 runs (32 atoms, spin-polarised, 800 eV cutoff): 7.1 min (175 k-points) and 9.1 min (250 k-points) on 16 vCPUs (AMD EPYC).", "r²SCAN single point (32 atoms, 216 k-points, spin-polarised): 2.2 min on 16 vCPUs (AMD EPYC).", "Together these used 4.9 vCPU-hours."]}}